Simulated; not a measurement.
{"title": "H(g) + CH₃* → CH₂* + H₂(g), at a surface Si atom at a step's edge on otherwise H-covered 4H-SiC(000-1) with bilayer steps", "sort": "abstraction by a radical", "process": "epitaxy on 4H-SiC from the vapour, or its doping, pretreatment or contamination", "equation": "H(g) + CH₃* → CH₂* + H₂(g)", "surface": "H-covered 4H-SiC(000-1) with bilayer steps: the face that ends in C, with a strip of the top bilayer, four zigzag chains wide, that runs along ⟨11-20⟩ and repeats every eight. The slab is two atomic layers thinner between the strips. The site is at the edge that ends in atoms with one dangling bond each. At the other edge, a top atom of Si is bonded to the lower terrace, and one of C bears two H. The terraces are far narrower than an off-axis wafer's, and only one of the polytype's two sorts of bilayer is on top. Each dangling bond bears H, except at the reacting site. The site is two neighbouring atoms of a step's edge (Si and Si), of which the first bears CH₃ and the second H. The step takes place at the first of those two atoms. In the equation, * marks a group on the surface.", "molecules": ["atomic hydrogen"], "series": [{"series": "abstraction by a radical, as the face changes (reaction: H(g) + CH₃* → CH₂* + H₂(g); crystal: 4H-SiC; cover of the other sites: H; other atom's group: H)", "what_changes": "the face", "here": "(000-1) with bilayer steps, at a surface Si atom at a step's edge"}, {"series": "abstraction by a radical, as the reaction changes (crystal: 4H-SiC; face: (000-1) with bilayer steps; cover of the other sites: H; other atom's group: H; at a surface Si atom at a step's edge)", "what_changes": "the reaction", "here": "H(g) + CH₃* → CH₂* + H₂(g)"}], "method": {"slab": "The slab has 6 atomic layers, and was built at the bulk's r²SCAN+rVV10 lattice constants. Its lowest two layers are held, as is the underside's ending of H. The top's reconstruction and cover were chosen, and weren't tested against others. For this record DFT relaxed all but the 96 held atoms of the slab's 235 (Si₈₀C₈₁H₇₄), in a periodic cell of 12.30 by 21.30 Å at 90° (2.62 nm²) that is 22.5 Å high.", "dft": "Plane-wave PAW DFT in our DFT code, with a cutoff of 510 eV (around which the plane waves fade out), the single k-point (0.25, 0.25), Gaussian smearing of 0.02 eV and a dipole correction. Each gas is one molecule in a box, at the same cutoff. Structures were converged on r²SCAN+rVV10's own forces, to 0.03 eV/Å unless a doubt says otherwise, by our optimiser, in which a learned potential only chooses the next point. Each energy is then a single point with a search for lower electronic states, magnetic ones included. The values in HSE06-D3(BJ), rev-vdW-DF2, RPBE and ωB97M-V are such single points on r²SCAN+rVV10's structures, and not those methods' own minima or saddles. RPBE has no dispersion term, so can put a state that dispersion binds, as it does a large adsorbed molecule, far too high.", "search": "Paths were searched with the potential PET-MAD (PET-MAD-S 1.6, learned from r²SCAN without spin), with D3(BJ) added. From 3 choices of reacting atoms it relaxed 80 poses with the bonds half made, tried to climb from 6 of them to saddles, and drove the bonds from 26 other starts, and found 4 paths, repeats included. One of the lowest paths was then tried in DFT. Each saddle has a negative curvature in DFT, and was followed down on both sides. A lower path, or another reaction altogether, may exist. Any barrier between the gas and the path's start wasn't searched for in DFT.", "clusters": "A value “on a cluster” is the slab's in ωB97M-V, plus the named method's less ωB97M-V's on CH7Si, which is cut from each structure around the reacting atoms, with H on its 3 cut bonds. A gas is its own cluster. Those runs are our DFT code's, all-electron and scalar-relativistic, with the functionals in x2c-TZVPPall with added diffuse functions, and with no counterpoise correction. CCSD(T) is on restricted Hartree–Fock orbitals, with a frozen core and frozen natural orbitals, in x2c-TZVPPall, and MP2 adds the step to x2c-QZVPPall with diffuse functions, without extrapolating. Whatever the cluster leaves out, such as most of a molecule's binding by dispersion, stays the hybrid's. As a test of the cut, the change from r²SCAN+rVV10 to ωB97M-V in the barrier differs by 0.08 eV between cluster and slab, or 45% of that value.", "zero_point_terms": "They are harmonic, from the vibrations of 6 atoms at and around the reacting bonds, with all the others held. Each is for r²SCAN+rVV10's own states, and needn't suit a method whose value is between others.", "warnings": "The optimiser's points go through the program's interface for dynamics, which can warn of a trajectory's energy whenever the search jumps to an unrelated structure. A real change of electronic state at a given structure shows against its single point, and is then listed as a doubt."}, "known_errors": ["This sort of step missed our check against measurements. Against 3 measured activation energies for an H atom to take hydrogen from silicon or diamond, with zero-point terms added and the lowest of our mechanisms for each, r²SCAN+rVV10 was off by 0.15 eV on average (131% of their mean size), and too low in each. Most of that error is diamond's, as silicon has almost no barrier.", "In 94 random steps of this kind, a second search with two to four times the tries found a path more than 0.1 eV lower, or one with no barrier, in 6, where barriers averaged 1.0 eV. Six slower ones hadn't ended, and neither search can find a mechanism that wasn't among its routes.", "On our structures, mostly of non-metals, VASP's single points repeated 133 of r²SCAN+rVV10's barriers to 0.008 eV on average (1% of their mean size), and 159 reaction energies to 0.012 eV (1%). A finer k-mesh moved such values by under 0.01 eV on average (under 1%), and by 0.17 eV at most.", "Energies are electronic ones, extrapolated to no smearing, with no zero-point, thermal or entropy terms and no spin–orbit coupling. They hold for this slab and coverage, and the slab's size wasn't varied for this case."], "doubts": ["Some of these results are doubtful; see the notes after them."], "reacting_bonds": {"site_and_mechanism": "the radical bonds to the H atom", "bonds_to_form": ["H236–H234"], "bonds_to_break": ["C232–H234"]}, "outcome": "One saddle was found on the path.", "values": [{"quantity": "barrier", "definition": "The energy of the saddle less that of the path's start. That minimum lies above the reactants apart in ωB97M-V, so there the rise from the gas is larger.", "eV": {"r²SCAN+rVV10": 0.17, "CCSD(T) on a cluster": 0.37, "HSE06-D3(BJ)": 0.28, "rev-vdW-DF2": 0.11, "RPBE": 0.13, "ωB97M-V": 0.35}, "agreement": "The slab's 4 methods with dispersion span 0.24 eV, or 141% of r²SCAN+rVV10's value.", "zero_point_term_to_add_eV": {"r²SCAN+rVV10": -0.08}}, {"quantity": "saddle's energy from the gas", "definition": "The energy of the saddle less that of the reactants apart. It's negative where the saddle lies below the gas's level.", "eV": {"r²SCAN+rVV10": 0.09, "CCSD(T) on a cluster": 0.39, "HSE06-D3(BJ)": 0.25, "rev-vdW-DF2": 0.02, "RPBE": 0.21, "ωB97M-V": 0.39}, "agreement": "The slab's 4 methods with dispersion agree on the sign, and span 0.37 eV. RPBE, without dispersion, has the same sign as r²SCAN+rVV10.", "zero_point_term_to_add_eV": {"r²SCAN+rVV10": -0.06}}, {"quantity": "reverse barrier", "definition": "The energy of the saddle less that of the path's end.", "eV": {"r²SCAN+rVV10": 0.44, "CCSD(T) on a cluster": 0.63, "HSE06-D3(BJ)": 0.42, "rev-vdW-DF2": 0.4, "RPBE": 0.5, "ωB97M-V": 0.57}, "agreement": "The slab's 4 methods with dispersion span 0.17 eV, or 39% of r²SCAN+rVV10's value.", "zero_point_term_to_add_eV": {"r²SCAN+rVV10": -0.03}}, {"quantity": "largest rise", "definition": "Each method's own largest rise from one state to a later one, between the reactants and the products, among the states that it calculated. In r²SCAN+rVV10 it's from the path's start to the saddle.", "eV": {"r²SCAN+rVV10": 0.17, "CCSD(T) on a cluster": 0.39, "HSE06-D3(BJ)": 0.28, "rev-vdW-DF2": 0.11, "RPBE": 0.21, "ωB97M-V": 0.39}, "agreement": "The slab's 4 methods with dispersion span 0.28 eV, or 165% of r²SCAN+rVV10's value.", "zero_point_term_to_add_eV": {"r²SCAN+rVV10": -0.08}}, {"quantity": "adsorption energy", "definition": "The energy of the path's start less that of the reactants apart. It's negative where the gas binds, before it reacts. Only places near the reacting sites were searched.", "eV": {"r²SCAN+rVV10": -0.08, "CCSD(T) on a cluster": 0.02, "HSE06-D3(BJ)": -0.03, "rev-vdW-DF2": -0.08, "RPBE": 0.09, "ωB97M-V": 0.04}, "agreement": "The slab's 4 methods with dispersion disagree on the sign, and span 0.12 eV. RPBE, without dispersion, has the opposite sign to r²SCAN+rVV10.", "zero_point_term_to_add_eV": {"r²SCAN+rVV10": 0.03}}, {"quantity": "reaction energy", "definition": "The energy of the products apart less that of the reactants apart. It's negative where the step releases energy. The surface after was relaxed from this path's end, and may not be in its lowest form.", "eV": {"r²SCAN+rVV10": -0.31, "CCSD(T) on a cluster": -0.19, "HSE06-D3(BJ)": -0.11, "rev-vdW-DF2": -0.32, "RPBE": -0.3, "ωB97M-V": -0.13}, "agreement": "The slab's 4 methods with dispersion agree on the sign, and span 0.21 eV, or 68% of r²SCAN+rVV10's value. RPBE, without dispersion, has the same sign as r²SCAN+rVV10.", "zero_point_term_to_add_eV": {"r²SCAN+rVV10": -0.09}}, {"quantity": "reaction energy before anything leaves", "definition": "The energy of the path's end less that of the reactants apart.", "eV": {"r²SCAN+rVV10": -0.35, "CCSD(T) on a cluster": -0.24, "HSE06-D3(BJ)": -0.17, "rev-vdW-DF2": -0.37, "RPBE": -0.29, "ωB97M-V": -0.19}, "agreement": "The slab's 4 methods with dispersion agree on the sign, and span 0.20 eV, or 57% of r²SCAN+rVV10's value. RPBE, without dispersion, has the same sign as r²SCAN+rVV10.", "zero_point_term_to_add_eV": {"r²SCAN+rVV10": -0.03}}, {"quantity": "desorption energy of what leaves", "definition": "The energy of the products apart less that of the path's end. It includes the surface's relaxation afterwards, and no barrier to it was searched for.", "eV": {"r²SCAN+rVV10": 0.04, "CCSD(T) on a cluster": 0.05, "HSE06-D3(BJ)": 0.06, "rev-vdW-DF2": 0.05, "RPBE": -0.01, "ωB97M-V": 0.05}, "agreement": "The slab's 4 methods with dispersion agree on the sign, and span 0.02 eV.", "zero_point_term_to_add_eV": {"r²SCAN+rVV10": -0.06}}], "rate_constants": {"about": "log₁₀ of rates in s⁻¹ over one saddle at one site, by harmonic transition-state theory. Each takes its method's energies, and r²SCAN+rVV10's quantum vibrations of the atoms that the zero-point terms cover, with those under 50 cm⁻¹ raised to that. The spread is that of the methods with dispersion. It isn't the whole error, since tunnelling, other paths, anharmonic motion and the other atoms' entropy are left out. None is given where a barrier is too low for the theory, or from a molecule that the method binds by under 3kT. They haven't been checked against measurements, and aren't rates of growth or etching.", "tables": [{"of": "From the gas over the saddle. It's for a free site and an ideal gas at 1 Torr, and holds while adsorbed molecules mostly desorb again. None is given where they would mostly fill the site.", "rates": [{"celsius": 1100, "log10_per_second": {"r²SCAN+rVV10": 5.2, "CCSD(T) on a cluster": 4.1, "HSE06-D3(BJ)": 4.6, "rev-vdW-DF2": 5.5, "RPBE": 4.8, "ωB97M-V": 4.1}, "spread_in_decades": 1.4}, {"celsius": 1350, "log10_per_second": {"r²SCAN+rVV10": 5.3, "CCSD(T) on a cluster": 4.3, "HSE06-D3(BJ)": 4.8, "rev-vdW-DF2": null, "RPBE": 4.9, "ωB97M-V": 4.3}}, {"celsius": 1600, "log10_per_second": {"r²SCAN+rVV10": 5.3, "CCSD(T) on a cluster": 4.5, "HSE06-D3(BJ)": 4.9, "rev-vdW-DF2": null, "RPBE": 5.0, "ωB97M-V": 4.5}}]}]}, "notes": ["In the potential, 4 of the 4 paths that were found reached the product with no saddle."], "states": {"about": "All of these are r²SCAN+rVV10's, unless a key names another method. An atom's number is its place in the cell, and a bonded neighbour is any atom within about 1.3 times the sum of the covalent radii, which at a saddle can be a mere contact. Energies count from the surface before the step, with any arriving gas far away. An imaginary wavenumber is from DFT's curvature along a direction that the optimiser's model gave, so its size is a lower limit. Stiff vibrations are the harmonic ones above 1300 cm⁻¹, of the atoms around the reacting bonds alone. Atoms' moments are Hirshfeld's. A slab's gap and edges are those of the whole thin slab at its k-points, surface states and underside included, so they aren't the material's own. Those points omit Γ, so they can overstate even the slab's gap, and serve only to compare states. Where a molecule has no bound empty level, its LUMO is a state of its box. The dipole is the whole cell's, and is positive where its positive end is on top.", "in_order": [{"state": "the surface before the step", "is": "a minimum", "lengths_Å": {"C232–H234": 1.1}, "stiff_vibrations_per_cm": [1446, 1455, 3015, 3096, 3138], "bonded_neighbours_Å": {"C232": "H235 1.09, H233 1.09, H234 1.10, Si19 1.89", "H234": "C232 1.10"}, "bader_charges_e": {"C232": -0.72, "H234": -0.01}, "gap_eV": {"r²SCAN+rVV10": 3.29, "HSE06-D3(BJ)": 3.89}, "band_edges_from_the_vacuum_eV": {"r²SCAN+rVV10": {"highest_filled": -4.52, "lowest_empty": -1.23}, "HSE06-D3(BJ)": {"highest_filled": -4.92, "lowest_empty": -1.02}}, "dipole_e_Å": 2.52}, {"state": "the arriving gas", "is": "an atom of H", "bonded_neighbours_Å": {"H236": "none"}, "bader_charges_e": {"H236": 0.0}, "moments_muB": {"molecule": 1.0, "H236": 1.0}}, {"state": "the path's start", "is": "a minimum", "energy_eV": -0.08, "lengths_Å": {"H236–H234": 3.03, "C232–H234": 1.1}, "stiff_vibrations_per_cm": [1446, 1457, 3012, 3095, 3136], "bonded_neighbours_Å": {"C232": "H233 1.09, H235 1.09, H234 1.10, Si19 1.89", "H234": "C232 1.10", "H236": "none"}, "bader_charges_e": {"C232": -0.72, "H234": -0.01, "H236": -0.01}, "moments_muB": {"cell": 1.0, "H236": 0.85}, "gap_eV": {"r²SCAN+rVV10": 1.51, "HSE06-D3(BJ)": 3.04}, "dipole_e_Å": 2.48}, {"state": "the saddle", "is": "a saddle", "energy_eV": 0.09, "lengths_Å": {"H236–H234": 0.95, "C232–H234": 1.33}, "angles_deg": {"C232–H234–H236": 176}, "imaginary_wavenumber_per_cm": 1117, "stiff_vibrations_per_cm": [1375, 1527, 3085, 3166], "bonded_neighbours_Å": {"C232": "H233 1.09, H235 1.09, H234 1.33, Si19 1.88", "H234": "H236 0.95, C232 1.33", "H236": "H234 0.95"}, "bader_charges_e": {"C232": -0.8, "H234": 0.09, "H236": -0.1}, "moments_muB": {"cell": 1.0, "H236": 0.41, "C232": 0.37}, "gap_eV": {"r²SCAN+rVV10": 1.88, "HSE06-D3(BJ)": 2.55}, "dipole_e_Å": 2.38}, {"state": "the path's end", "is": "a minimum", "energy_eV": -0.35, "lengths_Å": {"H236–H234": 0.74, "C232–H234": 2.87}, "stiff_vibrations_per_cm": [1382, 3103, 3192, 4380], "bonded_neighbours_Å": {"C232": "H233 1.09, H235 1.09, Si19 1.86", "H234": "H236 0.74", "H236": "H234 0.74"}, "bader_charges_e": {"C232": -0.82, "H234": 0.01, "H236": -0.01}, "moments_muB": {"cell": 1.0, "C232": 0.69}, "gap_eV": {"r²SCAN+rVV10": 1.99, "HSE06-D3(BJ)": 2.66}, "dipole_e_Å": 2.51}, {"state": "the surface after the step", "is": "a minimum", "stiff_vibrations_per_cm": [1382, 3105, 3194], "bonded_neighbours_Å": {"C232": "H233 1.09, H235 1.09, Si19 1.85"}, "bader_charges_e": {"C232": -0.82}, "moments_muB": {"cell": 1.0, "C232": 0.7}, "gap_eV": {"r²SCAN+rVV10": 2.05, "HSE06-D3(BJ)": 2.72}, "band_edges_from_the_vacuum_eV": {"r²SCAN+rVV10": {"highest_filled": -4.52, "lowest_empty": -2.48}, "HSE06-D3(BJ)": {"highest_filled": -4.92, "lowest_empty": -2.21}}, "dipole_e_Å": 2.51}, {"state": "the leaving gas", "is": "a molecule of H₂", "lengths_Å": {"H236–H234": 0.74}, "stiff_vibrations_per_cm": [4432], "bonded_neighbours_Å": {"H234": "H236 0.74", "H236": "H234 0.74"}, "bader_charges_e": {"H234": 0.0, "H236": 0.0}, "homo_lumo_gap_eV": {"r²SCAN+rVV10": 10.91, "HSE06-D3(BJ)": 11.48}}]}, "structures": {"about": "Positions in Å of the reacting groups and the atoms that hold them, with the vacuum along +z. The slab is periodic in its plane, so two bonded atoms may be printed a cell apart. The minima and saddles are r²SCAN+rVV10's.", "the path's start": "Si19 6.15 8.86 12.57; C232 6.15 7.26 13.58; H233 7.04 6.64 13.46; H234 6.15 7.62 14.61; H235 5.27 6.63 13.46; H236 6.30 10.45 15.69", "the saddle": "Si19 6.15 8.86 12.56; C232 6.13 7.25 13.52; H233 7.01 6.60 13.53; H234 6.21 7.75 14.75; H235 5.21 6.68 13.60; H236 6.26 8.05 15.65", "the path's end": "Si19 6.15 8.86 12.56; C232 6.15 7.22 13.42; H233 7.06 6.73 13.76; H234 6.16 8.45 16.01; H235 5.24 6.73 13.76; H236 6.16 8.75 16.69"}, "notes_on_the_results": {"doubts": ["One of the potential's lowest adsorbed complexes reacted as DFT relaxed it, by this step or another, so there may be a way with no barrier, or a deeper well before the saddle."]}, "run_times": ["relaxations with the learned potential PET-MAD and D3(BJ) (235 atoms): 48 s on 8 vCPUs (Intel Xeon).", "search for the step's paths with the learned potential PET-MAD and D3(BJ) (236 atoms): 5,771 s on 16 vCPUs (Intel Xeon).", "r²SCAN+rVV10 relaxation in our DFT code, with the learned potential PET-MAD choosing the steps, 3 runs (234 to 236 atoms): 102 to 935 s each on 16 vCPUs (AMD EPYC).", "r²SCAN+rVV10 single point in our DFT code, with a search for lower electronic states, 6 runs (234 to 236 atoms): 151 to 364 s each on 16 vCPUs (AMD EPYC).", "r²SCAN+rVV10 relaxation of a molecule in our DFT code, with the learned potential PET-MAD choosing the steps, 2 runs (1 to 2 atoms): 19 to 35 s each on 8 vCPUs (AMD EPYC, Intel Xeon).", "r²SCAN+rVV10 single point of a molecule in our DFT code, with a search for lower electronic states, 2 runs (1 to 2 atoms): 29 to 34 s each on 8 vCPUs (AMD EPYC, Intel Xeon).", "r²SCAN+rVV10 search for saddles and their ends in our DFT code, with the learned potential PET-MAD choosing the steps (236 atoms): 3,769 s on 16 vCPUs (AMD EPYC).", "rev-vdW-DF2 single point of a molecule in our DFT code, with a search for lower electronic states, 2 runs (1 to 2 atoms): 10 to 14 s each on 8 vCPUs (AMD EPYC).", "RPBE single point of a molecule in our DFT code, with a search for lower electronic states, 2 runs (1 to 2 atoms): 7 s each on 8 vCPUs (AMD EPYC).", "HSE06-D3(BJ) single point of a molecule in our DFT code, with a search for lower electronic states, 2 runs (1 to 2 atoms): 8 to 14 s each on 8 vCPUs (AMD EPYC).", "ωB97M-V single point of a molecule in our DFT code, with a search for lower electronic states, 2 runs (1 to 2 atoms): 18 to 36 s each on 8 vCPUs (AMD EPYC).", "rev-vdW-DF2 single point in our DFT code, with a search for lower electronic states (235 atoms): 85 s on 16 vCPUs (AMD EPYC).", "RPBE single point in our DFT code, with a search for lower electronic states (235 atoms): 76 s on 16 vCPUs (AMD EPYC).", "HSE06-D3(BJ) single point in our DFT code, with a search for lower electronic states (235 atoms): 31 s on one H200.", "ωB97M-V single point in our DFT code, with a search for lower electronic states (235 atoms): 75 s on one H200.", "rev-vdW-DF2 single points on 4 structures in our DFT code, with a search for lower electronic states (236 atoms): 853 s on 16 vCPUs (Intel Xeon).", "RPBE single points on 4 structures in our DFT code, with a search for lower electronic states (236 atoms): 641 s on 16 vCPUs (AMD EPYC).", "HSE06-D3(BJ) single points on 4 structures in our DFT code, with a search for lower electronic states (236 atoms): 104 s on one H200.", "ωB97M-V single points on 4 structures in our DFT code, with a search for lower electronic states (236 atoms): 368 s on one H200.", "r²SCAN+rVV10 force constants by finite differences in our DFT code, 5 runs (234 to 236 atoms): 500 to 1,422 s each on 16 vCPUs (AMD EPYC).", "r²SCAN+rVV10 force constants by finite differences in our DFT code, 2 runs (1 to 2 atoms): 24 to 29 s each on 8 vCPUs (AMD EPYC).", "single points of a molecule or a capped cluster in HSE06-D3(BJ), ωB97M-V, r²SCAN+rVV10, in a triple-zeta basis, in our DFT code, 7 runs (1 to 9 atoms): 3 to 10 s each on 8 vCPUs (AMD EPYC, Intel Xeon).", "CCSD(T) of a molecule or a capped cluster in a triple-zeta basis, with MP2 in a quadruple-zeta one, in our DFT code, 7 runs (1 to 9 atoms): 2 to 25 s each on 8 vCPUs (AMD EPYC)."]}